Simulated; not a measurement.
{"formula": "Ca4SiN4", "space_group": "P2_1/c", "property": "point defect", "of": {"defect": "Ca vacancy", "site": ["Ca", "4e", 0.3548, 0.6514, 0.2317]}, "method": {"name": "HSE06 supercell at one k-point, with the atoms held where r²SCAN left them after a search in PBEsol, and corrected for its size", "program": "VASP 6.6.1, with our DFT code for the band gap and the permittivities, and pydefect 0.10.1 for the correction", "known_error": "This sort of defect wasn't checked systematically, but donors' levels deeper than 0.1 eV were 0.3 eV from measured ones on average, and anion vacancies' 0.5 eV; it binds localised holes less deeply than our study in r²SCAN, by up to 2 eV in the widest gaps."}, "notes": ["At a charge of 0 or above, the vacancy's holes can bond the anions around it in many ways. So further starting structures brought those anions together, or moved one towards the empty site. The most promising new structures, if any, were also relaxed in r²SCAN, and count where it finds them clearly lower. A still lower one isn't ruled out.", "Only the nearest neighbours are listed, so longer bonds may be left out.", "The remaining notes are on the crystal's structure and ground state.", "The gap in r²SCAN is typically 20 to 30% too narrow, by our tests."], "caution": "Some of these results are doubtful; see the notes after them.", "structure": {"cell": {"a": 9.138, "b": 5.958, "c": 10.952, "beta": 116.29}, "sites": [["Ca", "4e", 0.0459, 0.0805, 0.3787], ["Ca", "4e", 0.149, 0.0776, 0.154], ["Ca", "4e", 0.3548, 0.6514, 0.2317], ["Ca", "4e", 0.4194, 0.244, 0.4563], ["Si", "4e", 0.233, 0.6464, 0.4516], ["N", "4e", 0.0941, 0.7458, 0.5114], ["N", "4e", 0.1626, 0.0684, 0.8256], ["N", "4e", 0.3001, 0.621, 0.8885], ["N", "4e", 0.3984, 0.5306, 0.6047]], "relaxed_in": "r²SCAN", "starting_structure": "a measured one from the Crystallography Open Database"}, "values": {"host_band_gap_eV": 2.46, "stable_charges": null, "transition_levels": [{"charges": "+4/+2", "above_valence_band_eV": null, "below_conduction_band_eV": null}, {"charges": "+2/-1", "above_valence_band_eV": null, "below_conduction_band_eV": null}, {"charges": "-1/-2", "above_valence_band_eV": 1.04, "below_conduction_band_eV": 1.42}]}, "ground_state": {"method": "r²SCAN", "program": "our DFT code", "energy_above_hull_meV_per_atom": 0, "magnetic_order": "none"}, "notes_on_the_results": {"notes": ["Charges from +4 to −2 were calculated, in a supercell of 72 atoms whose images lie 10.9 Å apart. There, at one mean-value k-point, away from Γ, VASP relaxed 49 defect structures with PBEsol, and then, with r²SCAN, the best at each charge that the defect held. A relaxation stops, often at its first step in the second functional, once it is predicted to gain under 4 meV more in the first or 8 meV in the second, and that gain is counted. One that runs out of steps may have up to 50 meV left. The size correction (after Kumagai and Oba) uses a static permittivity of 13.2 to 17.7 by axis. Of three sites it is on the one that is lowest at a charge of −2, by 0.35 and 0.51 eV in PBEsol. Its other charges were started only there, and on another site its levels may differ. Of the four sites that Ca has, only three were calculated.", "VASP then ran HSE06 on five of the defect's structures and on the perfect cell, with the atoms held. Those are the states that were stable in r²SCAN or might become so. The valence-band top is the perfect cell's highest level, moved by r²SCAN's step from its k-point to the true top, and the gap of 2.5 eV is HSE06's by our DFT code.", "A hybrid can put a charge's structures and spins in another order than r²SCAN does, and tends to favour bonds between anions. So any other one that r²SCAN had relaxed was to be repeated too, if by r²SCAN's differences of energy it would come within 0.2 eV of being stable in HSE06, within 0.5 eV at a charge that HSE06 hadn't yet run, or within 0.8 eV where it has more such bonds than r²SCAN's choice. That added three runs, at a charge of +4 and +3. By those, the charge of +4 comes out stable too. One further state at a charge of +3 was left out, since r²SCAN holds its carriers only loosely. It is probably stable all the same.", "As the Fermi level rises through the gap, the defect's charge seems to go from +4 to +2, then −1, then −2. (+4/+2) isn't settled: at a charge of +3, its electron might trap itself in so polar a crystal, and no distortion that would trap it was calculated. Whatever that state's energy, the charges +4 and +2 cross 0.08 eV above the valence-band top and 2.38 eV below the conduction-band bottom. The charge of +2 may not be stable at all, since the state at a charge of +3 may lie lower. (+2/−1) isn't settled: at a charge of 0, a further hole may well be held like the one before it, but this method can't show by how much. Whatever that state's energy, the charges +1 and −1 cross 0.72 eV above the valence-band top and 1.74 eV below the conduction-band bottom, so the acceptor level is at least that deep. The charge of +2 may not be stable at all, since the state at a charge of 0 may lie lower. (−1/−2) lies 1.04 eV above the valence-band top and 1.42 eV below the conduction-band bottom.", "Counting from the valence-band top, the study from r²SCAN's energies, in the same gap, has (+2/−1) unsettled at 0.65 eV; (−1/−2) at 1.18 eV. That study's energy at a charge of −1 isn't plain r²SCAN's, whose self-interaction tends to spread a carrier. The trapped hole's energy is taken from its orbital, as calculated in the same structure without that carrier. Not all of that study's levels are settled.", "At a charge of −2, its 5 nearest N (at first 2.41 to 2.73 Å away) move about 0.2 Å outwards. At a charge of −1, with one unpaired electron and 88% of the atoms' spin on two N, its 5 nearest N (at first 2.41 to 2.73 Å away) move about 0.2 Å outwards. At a charge of +2, one N atom nearby moves 2.3 Å, and then has 1 N at 1.28 Å. At a charge of +4, one N atom nearby moves 2.6 Å, into the empty site, and then has 2 N at 1.33 to 1.35 Å.", "At a charge of +2, HSE06 leaves a force of 1.6 eV/Å, net of any in the perfect cell, on an atom, so that state might gain up to some tenths of an eV by relaxing. With self-interaction taken out, the study in r²SCAN traps a hole 1.18 eV from the valence-band top, at a charge of −1. Methods can differ by half an eV or more on such a carrier, even on one structure.", "These further numbers aren't settled. By HSE06's own states, at +4, +2, +1, 0, −1 and −2, (0/−1) lies 0.29 eV inside the valence band, and (+2/−1) lies 0.75 eV above the valence-band top.", "HSE06 often makes so wide a gap too narrow, by a few tenths of an eV or, in the widest, by over 2 eV, so levels may lie further from one edge or both than is given, and one just inside the true gap may be missed.", "The remaining notes are on the crystal's structure and ground state.", "Learned potentials relaxed some other structures of this formula and put them higher, and DFT didn't calculate them, so one may still be lower."]}, "run_times": {"this_property": ["Our DFT code, r²SCAN single point (36 atoms, 24 k-points): 13 s on 4 vCPUs (Intel Xeon 6975P-C).", "Our DFT code, HSE06 single point (36 atoms, 24 k-points): 2.1 min on 32 vCPUs (AMD EPYC).", "Our DFT code, r²SCAN single point with band energies (36 atoms, 50 k-points, bands at 4 k-points): 9 s on 16 vCPUs (AMD EPYC).", "Our DFT code, r²SCAN DFPT Γ-point phonons, permittivity and Born charges with their ground state (36 atoms, 36 k-points, further k-points of its own for the field's response): 1.9 min on 16 vCPUs (AMD EPYC).", "pydefect, finite-size charge corrections, 65 runs: 2 to 3 s each on 4 vCPUs, summing to 2.5 min.", "Its runs, timed or not, include those on the perfect crystal, and the semilocal search for the defect's structures."]}}